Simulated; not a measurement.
{"material": "amorphous La₀.₇Si₀.₃O₁.₆₅ on Si", "family": "amorphous insulators on silicon, germanium and other cubic channels", "design": {"channel": "Si", "host": "La", "guest": "Si", "share": 0.3, "nitrogen": 0}, "what": "one cell of amorphous La₀.₇Si₀.₃O₁.₆₅", "formula": "La26O61Si11", "method": "Quenched from the melt with the learned potential PET-MAD, which also gave the vibrations, and relaxed with its cell in r²SCAN (our DFT code). The gap with vibrations is from one snapshot, so its difference from the gap at rest is noisy. A gap is at Γ. It passes over one filled level for every 20 anions, and up to as many empty ones that are spread over fewer than ten atoms. The optical permittivity is from r²SCAN in VASP.", "check_against_measurements": {"summary": "This method failed its check, against internal photoemission from one group on 12 channels and photoemission from seven groups on silicon. Between channels, a change in the insulator's conduction edge over the channel's valence edge was 0.68 eV off (root mean square), where 0.5 was allowed and predicting no change gives 0.70. A change of insulator was 0.69 eV off for electrons, against 0.64, and 0.87 for holes, against 0.92. Without silica, both were about twice as far off as predicting no change. Against internal photoemission, the conduction edges of insulators other than silica lay 0.5 eV too low on silicon, on average, and 0.5 eV too high on germanium. Barriers for holes were 0.7 eV too high on average, and Al₂O₃'s and HfO₂'s on silicon 0.9 to 2.3 eV too high. Nine of the alloy channels weren't compared, SiGe among them. The channel's gap, which the barrier for electrons subtracts, is unchecked, as are the density, the permittivity and the bonds.", "properties": {}}, "caveats": ["By our own rule, a cell is partly crystallised if its cations' strongest Bragg peak is over half a perfect crystal's. Glassy ones have 0.15 to 0.4 of it, and some lie between.", "The hybrid's gaps of these glasses can miss those of real films by about 2 eV either way. Silica's is 9.9 eV against a measured 8.9 (Afanas'ev and Stesmans, 2000)."], "quench_ps": 14.7, "partly_crystallised": false, "density_g_cm3": 5.405, "optical_permittivity_zz": 3.557, "gap_ev": {"r2scan": 4.195, "hse06": 5.232, "dielectric_dependent_pbe0": 6.251, "dielectric_dependent_pbe0_with_vibrations": 5.889}, "cations": {"La": {"anions_around": 7.077, "median_bond_angstrom": 2.522}, "Si": {"anions_around": 4.0, "median_bond_angstrom": 1.63}}, "largest_force_left_ev_angstrom": 0.052, "structure_from_learned_potential": {"lattice_angstrom": [[11.454, 0.0, 0.0], [0.0, 11.454, 0.0], [0.0, 0.0, 11.454]], "sites_fractional": [["O", 0.7731, 0.0956, 0.1811], ["Si", 0.1969, 0.6934, 0.6554], ["O", 0.7775, 0.7908, 0.5288], ["O", 0.7917, 0.3529, 0.3601], ["La", 0.5997, 0.2812, 0.4595], ["Si", 0.03, 0.091, 0.4577], ["O", 0.962, 0.7951, 0.3025], ["La", 0.3985, 0.5507, 0.3758], ["O", 0.392, 0.6076, 0.1579], ["O", 0.1553, 0.9424, 0.1888], ["La", 0.6163, 0.4585, 0.1208], ["O", 0.0447, 0.1397, 0.0892], ["O", 0.9316, 0.5437, 0.3866], ["O", 0.1404, 0.9966, 0.4533], ["O", 0.2399, 0.3121, 0.9659], ["La", 0.1602, 0.7708, 0.2846], ["La", 0.9153, 0.2606, 0.2067], ["La", 0.1609, 0.1308, 0.9112], ["O", 0.5269, 0.2529, 0.0638], ["La", 0.2908, 0.1865, 0.6078], ["O", 0.0999, 0.3299, 0.2569], ["O", 0.9974, 0.4358, 0.0351], ["Si", 0.4536, 0.1893, 0.1639], ["La", 0.1855, 0.1297, 0.2389], ["O", 0.8863, 0.0893, 0.7996], ["O", 0.3255, 0.4635, 0.753], ["O", 0.5528, 0.7506, 0.8099], ["O", 0.3469, 0.1266, 0.8014], ["O", 0.8295, 0.941, 0.9625], ["Si", 0.8677, 0.4213, 0.9744], ["Si", 0.797, 0.4926, 0.3827], ["O", 0.6317, 0.2611, 0.8459], ["La", 0.2207, 0.439, 0.1252], ["O", 0.5547, 0.8932, 0.5792], ["O", 0.3052, 0.9776, 0.6126], ["O", 0.0692, 0.7397, 0.0897], ["O", 0.7397, 0.2829, 0.6114], ["O", 0.541, 0.9677, 0.992], ["O", 0.7585, 0.6257, 0.7382], ["Si", 0.4842, 0.7158, 0.1745], ["La", 0.9352, 0.6124, 0.1598], ["La", 0.6091, 0.6991, 0.6159], ["La", 0.1081, 0.4392, 0.4475], ["O", 0.3121, 0.3917, 0.5221], ["O", 0.1359, 0.8137, 0.5961], ["O", 0.4704, 0.5493, 0.5815], ["Si", 0.4183, 0.944, 0.0545], ["O", 0.528, 0.7119, 0.3104], ["La", 0.9529, 0.9364, 0.1398], ["La", 0.9121, 0.6559, 0.6184], ["O", 0.9863, 0.0947, 0.3243], ["O", 0.8162, 0.7655, 0.1209], ["O", 0.6983, 0.098, 0.4159], ["O", 0.5306, 0.4217, 0.3084], ["O", 0.2991, 0.8399, 0.4306], ["O", 0.2129, 0.606, 0.5482], ["O", 0.1987, 0.5583, 0.2976], ["La", 0.4585, 0.9409, 0.7727], ["La", 0.7287, 0.7501, 0.9287], ["O", 0.4193, 0.8446, 0.1591], ["O", 0.0952, 0.2142, 0.4933], ["O", 0.6431, 0.0118, 0.7775], ["La", 0.9355, 0.2521, 0.6621], ["O", 0.3244, 0.9009, 0.9567], ["O", 0.8008, 0.5466, 0.9938], ["Si", 0.2208, 0.9049, 0.5294], ["O", 0.9365, 0.0631, 0.5555], ["La", 0.6853, 0.4175, 0.7457], ["Si", 0.3924, 0.4417, 0.6297], ["O", 0.3485, 0.2671, 0.2141], ["O", 0.303, 0.7349, 0.7402], ["O", 0.2208, 0.5744, 0.9567], ["O", 0.4381, 0.1436, 0.4786], ["O", 0.3785, 0.0699, 0.1179], ["Si", 0.9123, 0.958, 0.8463], ["O", 0.7497, 0.5558, 0.2602], ["La", 0.4725, 0.9595, 0.4154], ["O", 0.0911, 0.6537, 0.7462], ["La", 0.6997, 0.1147, 0.9489], ["O", 0.8837, 0.3836, 0.8396], ["O", 0.874, 0.8545, 0.7576], ["O", 0.5373, 0.4773, 0.9219], ["O", 0.4827, 0.3345, 0.6586], ["O", 0.6412, 0.9295, 0.2803], ["La", 0.7521, 0.9861, 0.6151], ["La", 0.4348, 0.2962, 0.8748], ["Si", 0.6779, 0.0654, 0.2794], ["La", 0.1564, 0.7718, 0.919], ["O", 0.789, 0.3296, 0.0512], ["La", 0.4165, 0.6263, 0.9003], ["O", 0.046, 0.9461, 0.8957], ["O", 0.5504, 0.1375, 0.2571], ["O", 0.1241, 0.2464, 0.7536], ["O", 0.0016, 0.4498, 0.6261], ["La", 0.7514, 0.7639, 0.3246], ["O", 0.7281, 0.5434, 0.4955], ["La", 0.12, 0.447, 0.8202], ["O", 0.5772, 0.6895, 0.0715]]}, "structure_after_r2scan": {"lattice_angstrom": [[11.758, -0.099, 0.062], [-0.099, 11.277, -0.18], [0.062, -0.18, 11.35]], "sites_fractional": [["O", 0.778, 0.0899, 0.1813], ["Si", 0.1809, 0.7126, 0.687], ["O", 0.7748, 0.7839, 0.5146], ["O", 0.7983, 0.3532, 0.353], ["La", 0.6152, 0.2801, 0.463], ["Si", 0.0413, 0.0894, 0.4457], ["O", 0.9487, 0.8006, 0.2904], ["La", 0.4044, 0.5412, 0.3677], ["O", 0.4027, 0.5886, 0.147], ["O", 0.1438, 0.9175, 0.1529], ["La", 0.6172, 0.4574, 0.1203], ["O", 0.0306, 0.1381, 0.0715], ["O", 0.9323, 0.5463, 0.3942], ["O", 0.1456, 0.9898, 0.4466], ["O", 0.244, 0.2654, 0.0185], ["La", 0.1416, 0.7745, 0.2936], ["La", 0.9179, 0.2621, 0.2019], ["La", 0.1474, 0.1274, 0.8937], ["O", 0.5101, 0.2638, 0.0807], ["La", 0.2988, 0.1922, 0.5958], ["O", 0.0983, 0.3368, 0.2531], ["O", 0.9851, 0.4283, 0.0419], ["Si", 0.4576, 0.1971, 0.1923], ["La", 0.1897, 0.1461, 0.1989], ["O", 0.9219, 0.0858, 0.796], ["O", 0.3378, 0.4553, 0.7556], ["O", 0.5471, 0.7547, 0.8046], ["O", 0.3462, 0.1403, 0.7851], ["O", 0.8232, 0.9453, 0.9501], ["Si", 0.8633, 0.4111, 0.9735], ["Si", 0.8, 0.494, 0.39], ["O", 0.607, 0.251, 0.851], ["La", 0.2001, 0.4673, 0.1222], ["O", 0.5573, 0.8879, 0.5716], ["O", 0.3117, 0.9777, 0.6036], ["O", 0.1041, 0.6662, 0.1181], ["O", 0.7454, 0.2573, 0.6204], ["O", 0.5322, 0.9787, 0.9855], ["O", 0.7541, 0.6255, 0.7428], ["Si", 0.481, 0.7108, 0.1647], ["La", 0.9213, 0.6109, 0.1594], ["La", 0.6126, 0.6943, 0.6117], ["La", 0.1098, 0.4403, 0.45], ["O", 0.3143, 0.3977, 0.5228], ["O", 0.1383, 0.8156, 0.5954], ["O", 0.4471, 0.5797, 0.5802], ["Si", 0.4148, 0.9548, 0.0543], ["O", 0.5148, 0.7226, 0.3034], ["La", 0.945, 0.9484, 0.1309], ["La", 0.9077, 0.6598, 0.6238], ["O", 0.0067, 0.0947, 0.3087], ["O", 0.8212, 0.7673, 0.1046], ["O", 0.7046, 0.0763, 0.4137], ["O", 0.5452, 0.4226, 0.3098], ["O", 0.2979, 0.8301, 0.4237], ["O", 0.19, 0.5911, 0.61], ["O", 0.2107, 0.5619, 0.3185], ["La", 0.4615, 0.9506, 0.7656], ["La", 0.7233, 0.7477, 0.922], ["O", 0.4055, 0.8241, 0.1195], ["O", 0.1033, 0.2149, 0.4901], ["O", 0.6505, 0.0093, 0.7729], ["La", 0.9399, 0.2482, 0.6591], ["O", 0.3121, 0.9509, 0.9601], ["O", 0.7954, 0.5368, 0.9918], ["Si", 0.2255, 0.902, 0.5241], ["O", 0.9408, 0.0615, 0.5362], ["La", 0.6848, 0.4067, 0.7547], ["Si", 0.3985, 0.4538, 0.6259], ["O", 0.355, 0.2593, 0.2616], ["O", 0.2868, 0.7591, 0.7676], ["O", 0.2327, 0.5667, 0.9443], ["O", 0.4581, 0.1409, 0.491], ["O", 0.3974, 0.061, 0.1579], ["Si", 0.9165, 0.9508, 0.8413], ["O", 0.7482, 0.5661, 0.2759], ["La", 0.4708, 0.9553, 0.4142], ["O", 0.0731, 0.6872, 0.7781], ["La", 0.6932, 0.1142, 0.9495], ["O", 0.877, 0.3693, 0.8377], ["O", 0.8734, 0.8539, 0.7427], ["O", 0.5414, 0.4783, 0.9162], ["O", 0.5054, 0.3644, 0.6381], ["O", 0.6208, 0.9339, 0.2539], ["La", 0.7563, 0.9883, 0.6063], ["La", 0.4221, 0.2972, 0.8922], ["Si", 0.6771, 0.0642, 0.2746], ["La", 0.1715, 0.7848, 0.9637], ["O", 0.7832, 0.3184, 0.0491], ["La", 0.4194, 0.6241, 0.893], ["O", 0.0378, 0.9244, 0.9063], ["O", 0.5715, 0.1601, 0.266], ["O", 0.1296, 0.2636, 0.7503], ["O", 0.9927, 0.4534, 0.6262], ["La", 0.7401, 0.7793, 0.3116], ["O", 0.7297, 0.5208, 0.5115], ["La", 0.1272, 0.4692, 0.7875], ["O", 0.5862, 0.6875, 0.0748]]}, "run_times": ["r²SCAN and HSE06 on the channel's crystal in our DFT code (8 atoms): 26 s on 16 vCPUs (Intel Xeon).", "melt, quench and vibrations of the glass with PET-MAD, 6 runs (98 atoms): 1,743 to 2,119 s each on 4 vCPUs (AMD EPYC).", "r²SCAN relaxation of the glass in our DFT code, 6 runs (98 atoms): 202 to 848 s each on 16 vCPUs (AMD EPYC, Intel Xeon).", "levels of the glass in our DFT code, once with HSE06 and twice with dielectric-dependent PBE0, 6 runs (98 atoms): 207 to 514 s each on 16 vCPUs (AMD EPYC).", "melt and quench of the insulator on the channel with PET-MAD, 10 runs (210 atoms): 507 to 1,157 s each on 16 vCPUs (AMD EPYC, Intel Xeon).", "r²SCAN relaxation of the stack in our DFT code, 10 runs (210 atoms): 143 to 371 s each on 16 vCPUs (AMD EPYC, Intel Xeon)."]}